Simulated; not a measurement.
{"formula": "Cu2MgSiSe4", "space_group": "Pmn2_1", "property": "point defect", "of": {"defect": "Se vacancy", "site": ["Se", "2a", 0, 0.3533, 0.8868]}, "method": {"name": "HSE06 supercell at one k-point, with the atoms relaxed from where r²SCAN left them after a search in PBEsol, and corrected for its size, with r²SCAN's changes of energy in a larger supercell of 160 atoms", "program": "VASP 6.6.1, with our DFT code for the band gap and the permittivities, and pydefect 0.10.1 for the correction", "known_error": "Seven anion vacancies' levels were 0.5 eV from measured ones on average; those tests had no larger supercell and no relaxation in the hybrid."}, "notes": ["Only the nearest neighbours are listed, so longer bonds may be left out. An element's sites are numbered in the order in which the structure lists them.", "The remaining notes are on the crystal's structure and ground state.", "r²SCAN puts Cu's and Ag's filled d levels too high, so such a compound's gap is typically 0.6 to 1.1 eV too narrow, and can close."], "caution": "Some of these results are doubtful; see the notes after them.", "structure": {"cell": {"a": 7.955, "b": 6.782, "c": 6.514}, "sites": [["Cu", "4b", 0.2474, 0.177, 0], ["Mg", "2a", 0, 0.3461, 0.4889], ["Si", "2a", 0, 0.6764, 0.9913], ["Se", "2a", 0, 0.3533, 0.8868], ["Se", "2a", 0, 0.6967, 0.344], ["Se", "4b", 0.2315, 0.8409, 0.8678]], "relaxed_in": "r²SCAN", "starting_structure": "a measured one from the Crystallography Open Database"}, "values": {"host_band_gap_eV": 2.18, "stable_charges": [2, 1, 0], "further_charges_may_be_stable": true, "transition_levels": [{"charges": "+2/+1", "above_valence_band_eV": 0.15, "below_conduction_band_eV": 2.03}, {"charges": "+1/0", "above_valence_band_eV": 0.28, "below_conduction_band_eV": 1.9}], "capture_of_a_carrier": {"charge_before": 1, "captures": "electron", "zero_phonon_line_eV": 1.9, "relaxation_energy_eV": 1.03, "mean_phonon_energy_meV": null, "huang_rhys_factor": null, "classical_barrier_to_nonradiative_capture_eV": null, "emission_peak_if_radiative_eV": 0.87, "emission_width_at_300_K_eV": 0.57}}, "ground_state": {"method": "r²SCAN", "program": "our DFT code", "energy_above_hull_meV_per_atom": 14, "magnetic_order": "none"}, "notes_on_the_results": {"notes": ["Charges from +2 to 0 were calculated, in a supercell of 64 atoms whose images lie 12.3 Å apart. There, at one mean-value k-point, away from Γ, VASP relaxed 20 defect structures with PBEsol, and then, with r²SCAN, the best at each charge that the defect held. A relaxation stops, often at its first step in the second functional, once it is predicted to gain under 4 meV more in the first or 8 meV in the second, and that gain is counted. One that runs out of steps may have up to 50 meV left. The size correction (after Kumagai and Oba) uses a static permittivity of 8.8 to 9.3 by axis. Each of three sites of Se had its own search through the charges. The numbers here are for the site Se1, on which the defect costs least in r²SCAN, to within 0.1 eV, in mid-gap.", "VASP then relaxed the perfect cell and three of the defect's structures in HSE06, on the same lattice. The perfect cell's atoms moved by up to 0.02 Å, which gained 0.08 eV, and the defect's structures were given the same moves beforehand. The valence-band top is the perfect cell's highest level, moved by r²SCAN's step from its k-point to the true top. The gap of 2.18 eV is HSE06's by our DFT code on r²SCAN's structure, plus the 0.08 eV by which relaxing widened it at the cell's k-point.", "With r²SCAN, VASP also relaxed the states that are stable or nearly so in a larger supercell, of 160 atoms whose images lie 15.9 Å apart, and corrected them likewise. That changed their energies by +0.04 eV at +2, +0.04 eV at +1 and +0.01 eV at 0. HSE06 wasn't run in that cell, and its energies at those charges are given the same changes.", "As the Fermi level rises through the gap, the defect's charge seems to go from +2 to +1, then 0. (+2/+1) lies 0.15 eV above the valence-band top and 2.03 eV below the conduction-band bottom. (+1/0) lies 0.28 eV above the valence-band top and 1.90 eV below the conduction-band bottom. No negative state was found to be stable in the gap.", "Counting from the valence-band top, the study from r²SCAN's energies, in HSE06's gap of 2.10 eV on r²SCAN's structure, has (+2/+1) at 0.19 eV; (+1/0) at 0.37 eV. Not all of that study's levels are settled.", "At a charge of +2, one Mg atom nearby moves 1.1 Å away from the site, and then has 4 Se at 2.51 to 2.85 Å and 2 Cu at 3.05 Å. At a charge of +1, with one unpaired electron and 40% of the atoms' spin on one Si, one Mg atom nearby moves 1.1 Å away from the site, and then has 4 Se at 2.50 to 2.83 Å. At a charge of 0, its nearest Si (at first 2.28 Å away) moves about 0.35 Å inwards, its 2 nearest Cu (at first 2.43 Å away) move about 0.55 Å outwards, and its nearest Mg (at first 2.59 Å away) moves about 0.5 Å inwards.", "The defect's own relaxation in HSE06 gained 0.07 eV at +2, 0.02 eV at +1 and 0.01 eV at 0.", "At a charge of +1 the defect can capture an electron from the conduction-band bottom, which frees 1.90 eV. The atoms then rearrange, by 10.4 amu^½ Å in mass-weighted distance, and give 1.03 eV to phonons, so the emission peaks at 0.87 eV. Of that relaxation, 0.06 eV is the correction for the cell's size, mostly for the ions' polarisation beyond it. The motion and its forces are only those within the cell. An atom moves by 1.5 Å or more, so that distance is too long if a like site lies nearer. By the forces that set off that motion, the phonons' mean energy is 29 meV, and so the Huang–Rhys factor is 35. That makes the band 0.41 eV wide at half its height in the cold, and 0.57 eV at 300 K. The two states' parabolas cross 0.18 eV up, which is the classical barrier to capture without light. Any error in HSE06's gap passes into these energies. One pair of parabolas doesn't describe so long a move, so the phonons' energy, the Huang–Rhys factor and the barrier can't be trusted. In our one test, HSE06 put the emission of C in GaN 0.6 eV too low.", "No run was made at a negative charge, since the search stops where PBEsol shows no level of the defect's own for more electrons, so such a state isn't ruled out. That near the valence-band top, and at so high a charge, (+2/+1) may not lie in the gap at all, given the error of the correction for the cell's size. Not every starting structure settled in the search for a distortion that traps an electron at a charge of +2, so a lower state at a charge of +1 may have been missed.", "The levels on the other sites are only for information, and are from r²SCAN's energies in the first supercell, counted from HSE06's valence-band top. On Se3 it costs 0.16 eV more in mid-gap, and has (+1/0) at 0.31 eV. On Se2 it costs 0.03 eV more in mid-gap, and has no level in the gap. Another site is within 0.1 eV of the cheapest somewhere in the gap, and its donor and deepest levels may differ from the reported site's by over 0.25 eV, so the real crystal may have both sites' levels.", "The study in r²SCAN has these doubts, which the hybrid hasn't tested. A separate search, for the crystal's doping limits, found this defect lower in the first supercell, with a formation energy at the valence-band top of 4.00 eV at a charge of −1 and 5.91 eV at −2, though perhaps on another site. So a stable charge or a level may be missing or wrong here.", "The charge +1 is stable by only 0.07 eV, which is within this method's error, so it may not be stable at all."]}, "run_times": {"this_property": ["Our DFT code, r²SCAN single point (16 atoms, 36 k-points): 23 s on 4 vCPUs (AMD EPYC).", "Our DFT code, HSE06 single point with band energies (16 atoms, 54 k-points, bands at 5 k-points): 5.0 min on 16 vCPUs (AMD EPYC).", "Our DFT code, r²SCAN single point with band energies (16 atoms, 54 k-points, bands at 4 k-points): 20 s on 4 vCPUs (AMD EPYC).", "Our DFT code, r²SCAN DFPT Γ-point phonons, permittivity and Born charges with their ground state (16 atoms, 72 k-points, further k-points of its own for the field's response): 10 min on 4 vCPUs (Intel Xeon 6975P-C).", "pydefect, finite-size charge corrections, 26 runs: 2 to 4 s each on 4 vCPUs, summing to 69 s.", "Its runs, timed or not, include those on the perfect crystal, and the semilocal search for the defect's structures."]}}